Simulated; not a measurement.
{"formula": "Ba2Pt6SiSb", "space_group": "C2/m", "property": "Bader charges", "method": {"name": "r²SCAN, with Bader's analysis of the density", "program": "our DFT code", "known_error": "In our tests on over 100 crystals, our DFT code's and VASP's mean charges of an element differed by 0.01 e in the median, and by about 0.3 e at most, in perchlorates, where our DFT code's match a calculation with all the electrons."}, "notes": ["Sites are numbered by element in the order of the structure's list, and are given only where an element's atoms differ by 0.05 e or more.", "A Bader charge is not an oxidation state: in a salt it's usually smaller, and in an alloy it also counts how the atoms share the space.", "Our own script averages the atoms' charges, and gives any maximum of the density on a bond between two like atoms of a non-metal or metalloid to those atoms.", "Electrons between the atoms, as in an electride, count as an atom's unless the density has a maximum there.", "The values leave out spin–orbit coupling."], "structure": {"cell": {"a": 12.163, "b": 5.738, "c": 8.222, "beta": 128.26}, "sites": [["Ba", "4i", 0.2514, 0, 0.6895], ["Pt", "4i", 0.244, 0, 0.1335], ["Pt", "8j", 0.0395, 0.244, 0.8007], ["Si", "2a", 0, 0, 0], ["Sb", "2d", 0, 0.5, 0.5]], "relaxed_in": "r²SCAN", "starting_structure": "a calculated one from the Alexandria database"}, "values": {"mean_charges_e": {"Ba": 1.39, "Pt": -0.76, "Si": 1.34, "Sb": 0.43}, "charges_of_unlike_sites_e": {"Pt1": -0.7, "Pt2": -0.79}, "mean_basin_volumes_Å3": {"Ba": 25.6, "Pt": 23.7, "Si": 10.3, "Sb": 21.7}}, "ground_state": {"method": "r²SCAN", "program": "our DFT code", "energy_above_hull_meV_per_atom": 39, "magnetic_order": "none"}, "run_times": {"this_property": ["Our DFT code, r²SCAN single point with Bader charges (10 atoms, 400 k-points): 23 s on 16 vCPUs (AMD EPYC)."]}}